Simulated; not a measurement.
{"formula": "Sr2IrO5", "space_group": "Pnma", "property": "surface energy and band edges", "of": {"face": "(1 0 0)", "termination": "half a plane of O, with Sr at 0.14 Å, O at 0.30 Å and SrIrO2 at 1.20 Å beneath it as cut"}, "method": {"name": "r²SCAN on a slab, with HSE06 for the band edges that are marked so", "program": "dft", "known_error": "Magnets with a gap are untested, and on ten faces of other crystals ionisation energies were on average 0.8 eV too low in r²SCAN and 0.4 eV off in HSE06, and up to 1.7 and 1.1 too low."}, "notes": ["The slab was started in the crystal's magnetic order, and no other was tried at the face.", "The band edges are the crystal's own, and leave out the face's states in the gap.", "The moments are sizes, for each element's outermost atoms, however deep those lie. Each is within a sphere whose radius is about 0.4 of its atom's shortest bond, so a change in that bond at the face changes the value by that alone.", "The cut leaves half of one plane on each side, and a face that ends in a whole plane can have very different values.", "The cut breaks 26.5 Sr–O (2.51 to 3.01 Å) and 3.3 Ir–O (2.00 Å) bonds per nm², for the two new faces together.", "The slab's atoms weren't shaken in DFT, so any distortion that orders the orbitals at the face may have been missed. In our tests with a U on six faces whose ions have a choice of orbitals, shaking lowered two surface energies, by 12 and 23%.", "The slab is bare and stoichiometric. A learned potential (PET-OMat) chose its cut and starting positions, from which r²SCAN relaxed it, with its middle held. A reconstruction may have been missed.", "The remaining notes are on the crystal's structure and ground state.", "With spin–orbit coupling a gap in r²SCAN is usually too narrow, so it needn't be nearer the real one than the gap without.", "The magnetic orders were compared without spin–orbit coupling, which is strong on Ir, and can change which is lowest.", "r²SCAN can choose the wrong magnetic order, or give one to a crystal that really has none."], "caution": "Some of these results are doubtful; see the notes after them.", "structure": {"cell": {"a": 7.161, "b": 5.487, "c": 11.016}, "sites": [["Sr", "4c", 0.0199, 0.25, 0.2136], ["Sr", "4c", 0.3316, 0.25, 0.9184], ["Ir", "4c", 0.3205, 0.25, 0.5614], ["O", "4a", 0, 0, 0], ["O", "4c", 0.2139, 0.25, 0.3971], ["O", "4c", 0.4581, 0.25, 0.7069], ["O", "8d", 0.1623, 0.0014, 0.6127]], "relaxed_in": "r²SCAN", "starting_structure": "a calculated one from the Alexandria database", "slab": {"atoms": 96, "thickness_A": 21.5, "surface_cell": {"a": 5.49, "b": 11.02, "gamma": 90.0}}}, "values": {"surface_energy_J_per_m2": null, "ionisation_energy_eV": 4.78, "electron_affinity_eV": 4.01, "ionisation_energy_hse06_eV": 5.76, "electron_affinity_hse06_eV": 3.8, "gap_at_face_eV": 0.34, "filled_surface_states_above_valence_top_eV": 0.44, "tensile_surface_stress_averaged_over_directions_N_per_m": 0.1, "outer_atoms_move_out_from_slab_middle_A": {"O": -0.33}, "moment_within_spheres_of_topmost_atoms_μB": {"Ir": 0.99}, "their_moment_within_spheres_in_the_crystal_μB": {"Ir": 1.03}}, "ground_state": {"method": "r²SCAN", "program": "dft", "energy_above_hull_meV_per_atom": 2, "magnetic_order": "antiferromagnetic"}, "notes_on_the_results": {"notes": ["Relaxed in a learned potential, the crystal would itself distort in this face's cell. That may have lowered the surface energy by up to 0.09 J/m², so it isn't given as a value. The slab's free planes may have distorted too, so its other values are less sure.", "The values leave out spin–orbit coupling, which takes the crystal's gap from 0.78 to 0.67 eV, and can move both band edges.", "Another cut of this face, which the learned potential puts about as low or lower, wasn't calculated to the end or failed a check.", "The remaining notes are on the crystal's structure and ground state.", "The ground state's band edges weren't searched for again with spin–orbit coupling, so its gap with that may be too wide.", "Without a U, the gap in r²SCAN of a compound with moments on an open d shell can be several times too narrow."]}, "run_times": {"this_property": ["The learned potential PET-OMat, first guess at the structure, which DFT may not use (32 atoms): 10 s on 4 vCPUs (AMD EPYC).", "The learned potential PET-OMat, screening and relaxations of candidate slabs, 4 runs: from 2.5 min (at most 96 atoms, 1 face) to 8.4 min (at most 96 atoms, 9 faces) on 16 vCPUs (AMD EPYC), summing to 22 min.", "r²SCAN relaxation in a fixed cell, 3 runs (spin-polarised, cell with vacuum): from 5 s (32 atoms, 20 k-points, 4 steps) to 8 s (64 atoms, 10 k-points, 6 steps) on one H100 GPU, summing to 21 s.", "r²SCAN relaxation in a fixed cell, 6 runs (spin-polarised, cell with vacuum): from 75 s (64 atoms, 20 k-points, 6 steps) to 4.9 min (64 atoms, 10 k-points, 7 steps) on 16 vCPUs, summing to 20 min.", "r²SCAN single point, 5 runs (spin-polarised): from 34 s (32 atoms, 9 k-points, cell with vacuum) to 6.4 min (64 atoms, 18 k-points, cell with vacuum) on 4 vCPUs, summing to 12 min.", "r²SCAN single point, 9 runs (spin-polarised, cell with vacuum): from 26 s (64 atoms, 6 k-points) to 5.4 min (96 atoms, 50 k-points) on 16 vCPUs, summing to 21 min.", "r²SCAN single point (32 atoms, 550 k-points, spin-polarised): 10 s on one H100 GPU.", "r²SCAN single point with band energies, 5 runs (spin-polarised): from 18 s (32 atoms, 64 k-points, bands at 1 k-point) to 7.1 min (96 atoms, 50 k-points, bands at 18 k-points, cell with vacuum) on 16 vCPUs, summing to 23 min.", "r²SCAN single point with band energies (32 atoms, 16 k-points, bands at 1 k-point, spin-polarised): 29 s on 4 vCPUs (AMD EPYC).", "HSE06 single point with band energies (32 atoms, 16 k-points, bands at 3 k-points, spin-polarised): 2.6 min on 16 vCPUs (AMD EPYC).", "HSE06 single point, 4 runs (spin-polarised, cell with vacuum): from 77 s (32 atoms, 9 k-points) to 9.7 min (64 atoms, 8 k-points) on 16 vCPUs (AMD EPYC), summing to 20 min.", "Together these used 30 vCPU-hours and 31 s of an H100.", "These runs were for 4 cuts of its faces together."]}}